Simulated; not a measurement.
{"series": "TaI3*, on the clean faces of conductors", "what_changes": "the face", "about": "These values are gathered from the members' own records, and the series may have further members that aren't given here. A pair of members is compared in the methods that have both. The methods disagree on it if two put it in opposite orders, each by more than any stated margin, and it's otherwise too close to tell if one is within that margin. Signs are counted likewise. A percentage is null where the mean size is within the margin. Agreement between methods doesn't show that they're right.", "quantities": [{"quantity": "the energy of TaI3(g) → TaI3*, in eV", "methods_and_checks": ["Plane-wave PAW DFT. rev-vdW-DF2 made the structures and vibrations, from starts that learned potentials proposed, and r²SCAN+rVV10, optB88-vdW and RPBE are single points on those structures. optB88-vdW is close kin to rev-vdW-DF2, so their agreement shows little, and RPBE has no dispersion, so it binds large fragments too weakly. A star marks what is adsorbed. Each fragment is alone in its cell on a clean face, where a film that grows is crowded and rough. Energies are electronic, with no zero-point energy unless they say so. Against 9 binding energies of H, O and small molecules on Ru, Rh and Ir, derived from measurements, the mean absolute error was 0.33 eV (29% of the mean size) in rev-vdW-DF2, 0.49 (43%) in r²SCAN+rVV10, 0.33 (29%) in optB88-vdW and 0.29 (25%) in RPBE. In rev-vdW-DF2, all of them were too strong. RPBE's error is mostly that of NH₃ and two alkanes, which it binds too weakly or not at all. In rev-vdW-DF2, 7 differences between them of over 0.2 eV (0.61 on average) were 25% off, and 100% had the right sign. So rev-vdW-DF2 missed our pass mark (0.2 eV and 25%, with differences under 50% off and 85% right in sign). Trends between faces are barely tested. No measured case had a halogen, a precursor or a large ligand, or was on Mo or a compound. In all 26 whole reactions that were checked against tabulated enthalpies (of metal halides, carbonyls and RuO₄), all four methods put the way from the gaseous precursor to the film too far uphill, by a mean 1.6 to 1.9 eV a molecule (47% to 57% of the mean size). Their spread doesn't show this error, and how it's shared among the steps is unknown."], "members": [{"member": "Al₃Ta(110)", "rev-vdW-DF2": -4.72, "r²SCAN+rVV10": -4.48, "optB88-vdW": -4.62, "RPBE": -3.27}, {"member": "TaSi₂(10-12)", "note": "It moves distant atoms of the slab by up to 0.84 Å, so its energy may include a change of the face itself.", "rev-vdW-DF2": -5.16, "r²SCAN+rVV10": -5.22, "optB88-vdW": -4.98, "RPBE": -3.5}, {"member": "ε-TaN(10-11)", "note": "In DFT 2 of its 5 starts didn't stay whole, and the lowest of those became TaI* + 2 I*, so this minimum may be a high and short-lived one, whose energy is no guide to how strongly the face binds it.", "rev-vdW-DF2": -6.78, "r²SCAN+rVV10": -6.89, "optB88-vdW": -6.68, "RPBE": -4.67}], "agreement": {"margin": 0.05, "all methods but RPBE": {"on_each_member's_sign": {"agree": 3, "disagree": 0}, "on_each_pair's_order": {"agree": 3, "disagree": 0}}, "all methods": {"on_each_member's_sign": {"agree": 3, "disagree": 0}, "on_each_pair's_order": {"agree": 3, "disagree": 0}}, "r²SCAN+rVV10 against rev-vdW-DF2": {"on_each_member's_sign": {"agree": 3, "disagree": 0}, "on_each_pair's_order": {"agree": 3, "disagree": 0}, "mean_difference": 0.0233, "mean_absolute_difference_as_percent_of_the_mean_size": 2.5, "mean_absolute_difference_in_changes_between_members_as_percent_of_their_mean_size": 17.0}, "optB88-vdW against rev-vdW-DF2": {"on_each_member's_sign": {"agree": 3, "disagree": 0}, "on_each_pair's_order": {"agree": 3, "disagree": 0}, "mean_difference": 0.127, "mean_absolute_difference_as_percent_of_the_mean_size": 2.3, "mean_absolute_difference_in_changes_between_members_as_percent_of_their_mean_size": 3.9}, "RPBE against rev-vdW-DF2": {"on_each_member's_sign": {"agree": 3, "disagree": 0}, "on_each_pair's_order": {"agree": 3, "disagree": 0}, "mean_difference": 1.74, "mean_absolute_difference_as_percent_of_the_mean_size": 31.3, "mean_absolute_difference_in_changes_between_members_as_percent_of_their_mean_size": 32.0}}}]}